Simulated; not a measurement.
{"formula": "RbCuHF6", "space_group": "P1", "property": "altermagnetism and spin splitting", "method": {"name": "r²SCAN", "program": "dft", "known_error": "Its classing of a given order agreed with a second analysis for all 137 antiferromagnets in our tests, so it is as sure as the calculated order and structure."}, "notes": ["The remaining notes are on the crystal's structure and ground state.", "r²SCAN can choose the wrong magnetic order, or give one to a crystal that really has none."], "caution": "The crystal's structure or ground state is in some doubt; see the notes after the results.", "structure": {"cell": {"a": 4.711, "b": 5.453, "c": 5.84, "alpha": 85.18, "beta": 61.02, "gamma": 86.07}, "sites": [["Rb", "1a", 0, 0, 0], ["Cu", "1a", 0.4171, 0.4602, 0.3795], ["H", "1a", 0.7199, 0.5545, 0.636], ["F", "1a", 0.0015, 0.4285, 0.6283], ["F", "1a", 0.3227, 0.7502, 0.2752], ["F", "1a", 0.3827, 0.2891, 0.1309], ["F", "1a", 0.5174, 0.183, 0.5053], ["F", "1a", 0.5225, 0.6392, 0.6479], ["F", "1a", 0.8295, 0.502, 0.1603]], "relaxed_in": "r²SCAN", "starting_structure": "a calculated one from the Alexandria database"}, "values": {"is_altermagnet": false, "largest_spin_moment_within_a_sphere_μB": 0.5}, "ground_state": {"method": "r²SCAN", "program": "dft", "energy_above_hull_meV_per_atom": 39, "magnetic_order": "antiferromagnetic"}, "notes_on_the_results": {"notes": ["In the calculated order, spins are opposed in all of the Cu–Cu pairs at 4.71 Å and in all at 5.45 Å. The real crystal's pattern can be another.", "It isn't an altermagnet, since a translation takes one spin's atoms to the other's, which makes the two spins' bands the same at every k-point. None of the orders that were searched is one.", "The remaining notes are on the crystal's structure and ground state.", "The crystal's relaxation moved far from the starting structure.", "Without a U, the gap in r²SCAN of a compound with moments on an open d shell can be several times too narrow."]}}